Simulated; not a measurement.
{"material": "amorphous Sn₄₅Al₂₈In₂₇ oxide", "family": "amorphous oxide semiconductors", "design": {"base": "Sn", "second": "Al", "second_percent": 28, "third": "In", "third_percent": 27, "fourth": null, "fourth_percent": 0}, "nominal_atomic_percent": {"Al": 10.28, "In": 9.91, "O": 63.3, "Sn": 16.51}, "method": "The learned potential PET-MAD-S 1.6 cooled 6 melts of about 99 atoms (starting temperature 3700 to 4100 K) at 81 to 90 K/ps, with its pressure corrected to DFT's, to 45% of their starting temperature, and then to 300 K in a few ps. r²SCAN+rVV10 then relaxed each glass's atoms and volume at 0 K. Springs kept the hot anions from pairing. So fast a quench leaves more disorder than a real glass has, and the composition may really crystallise or unmix. VASP then calculated the cells in r²SCAN+rVV10 at one k-point, without spin. A cell counts as relaxed if no force is over 0.15 eV/Å. A learned potential proposes how the ions follow a strain or a field, and directions in which it slides are pinned. That can leave one cell's modulus a fifth too high. The moduli are Voigt's averages, an upper bound. Neighbours are counted within 1.32 times the cation's usual distance to its three nearest anions, and their means are over the cations. The mean bond length averages each kind of bond's median. The formation energy is from the elements' crystals and molecules, whose runs had their own cutoff and k-meshes, with no correction. The electrons' responses are plain r²SCAN's. ε∞ is from our DFT code, by perturbation theory on a 3×3×3 mesh, with the cells as VASP had relaxed them. The ions' part of κ is VASP's, with Born charges from a finite field at one k-point. The spectrum is VASP's, of independent electrons on a 3×3×3 mesh, with the empty bands raised by HSE06's shift. Tauc's line is fitted where α is 30,000 to 200,000 per cm, and no gap is given where it ends well below the cells' lowest transitions. The index is at 633 nm, from our DFT code's ε∞, with that spectrum's dispersion.", "check_against_measurements": {"summary": "Against measurements on dense films and bulk glasses of oxides and oxynitrides, this method's mean error, and its root-mean-square error in a change, were: density 1% low and 5% (45 cases); Young's modulus 18% low and 21% (29 cases); index 1% high and 3% (34 cases); dielectric constant κ 3% low and 37% (76 cases); Tauc gap 13% low and 23% (31 cases, and 1 with no value). Over amorphous materials of all sorts, they were 1% high and 2% for 50 bond lengths, and 1% high and 13% for 53 coordination numbers. No formation energy or thermal conductivity was compared. Those cases had ε∞ from VASP's finite field at one k-point, so the index and κ with our DFT code's ε∞ haven't been compared with measurements.", "properties": {"density": {"bar": "met", "least_change_taken_as_resolved": "12%"}, "Young's modulus": {"bar": "missed, with an error in a change of 21% (23% among films), against a bar of 11% and 64% for predicting no change", "least_change_taken_as_resolved": "26%"}, "refractive index": {"bar": "missed, with an error in a change of 4.1% among films, against a bar of 3.5% and 19% for predicting no change", "least_change_taken_as_resolved": "7%"}, "dielectric constant κ": {"bar": "missed, with an error in a change of 37% (45% among films), against a bar of 15% and 90% for predicting no change", "least_change_taken_as_resolved": "57%"}, "mean bond length": {"bar": "missed, with an error in a change of 2.7% among films, against a bar of 2% and 22% for predicting no change", "least_change_taken_as_resolved": "4%"}, "mean coordination number": {"bar": "missed, with an error in a change of 13% (15% among films), against a bar of 10% and 69% for predicting no change", "least_change_taken_as_resolved": "17%"}}}, "density_g_per_cm3": {"mean": 5.904, "standard_error": 0.043, "cells": 6}, "youngs_modulus_gpa": {"mean": 129.533, "standard_error": 2.991, "cells": 6}, "refractive_index": {"mean": 2.026, "standard_error": 0.01, "cells": 4}, "static_dielectric_constant": {"mean": 13.092, "standard_error": 0.426, "cells": 4}, "tauc_gap_ev": {"mean": 2.633, "standard_error": 0.047, "cells": 4}, "mean_coordination": {"mean": 5.514, "standard_error": 0.02, "cells": 6}, "mean_bond_length_angstrom": {"mean": 2.031, "standard_error": 0.003, "cells": 6}, "formation_energy_ev_per_atom": {"mean": -2.126, "standard_error": 0.007, "cells": 6}, "reuss_lower_bound_on_youngs_modulus_gpa": 120.005, "neighbours": {"Al": {"O": {"number": 4.754, "median_distance_angstrom": 1.821}}, "In": {"O": {"number": 5.847, "median_distance_angstrom": 2.166}}, "O": {"Al": {"number": 0.771, "median_distance_angstrom": 1.821}, "In": {"number": 0.918, "median_distance_angstrom": 2.166}, "Sn": {"number": 1.508, "median_distance_angstrom": 2.057}}, "Sn": {"O": {"number": 5.786, "median_distance_angstrom": 2.057}}}, "spectrum": {"note": "Near and below the gap it includes the defect states that so fast a quench leaves.", "photon_energy_ev": [1.6, 2.1, 2.6, 3.1, 3.6, 4.1, 4.6, 5.1, 5.6], "epsilon_2": [0.0, 0.001, 0.028, 0.132, 0.345, 0.629, 0.943, 1.223, 1.425]}, "notes_on_the_results": {"remarks": ["HSE06's highest filled and lowest empty levels at Γ, which may be a defect's, lie 2.60, 2.55, 2.16, 2.81 eV apart in the cells. It puts the six levels on each side of the gap 1.12 eV further apart, on average, than r²SCAN does.", "Tauc's line is fitted to the cells' mean r²SCAN spectrum of independent electrons, raised by that much, where α is 30,000 to 200,000 cm⁻¹. α first reaches 10,000 cm⁻¹ at 3.15 eV and 100,000 cm⁻¹ at 4.60 eV.", "The cells' own indices are 2.010, 2.055, 2.011, 2.029, and those cells' mean density is 5.901 g/cm³."]}, "run_times": ["r²SCAN response to a field in our DFT code, 4 runs (98 to 101 atoms): 25 to 28 s each on one H100."]}